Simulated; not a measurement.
{"formula": "SrCa2RhIn", "space_group": "P4/mmm", "property": "plasma frequency and Fermi velocity", "method": {"name": "r²SCAN", "program": "The DFT code and BoltzTraP2 26.3.1", "known_error": "In our tests on 28 metals, its plasma frequencies missed the measured ones by 13% in the median and were mostly too high, most of all in the magnets Fe and FeSn, at 1.7 and 2.6 times the measured."}, "notes": ["BoltzTraP2 interpolated the bands from 810 irreducible k-points. The sums over the Fermi surface are at 300 K, without spin–orbit coupling. The plasma frequency is Drude's, unscreened. All electrons are taken to have one mean free path λ, which isn't calculated. Correlations that make electrons heavier are left out.", "These are the figures of the magnetic order that is given, and can change much with that order.", "The remaining notes are on the crystal's structure and ground state.", "r²SCAN can give a metal moments that are too large, or that the real one lacks, and can choose the wrong order."], "values": {"plasma_frequency_eV": 3.36, "rms_fermi_velocity_1e5_m_per_s": 5.31, "resistivity_times_mean_free_path_1e-16_ohm_m2": 24.5, "lowest_plasma_frequency_eV": 2.95, "highest_plasma_frequency_eV": 4.07, "resistivity_times_mean_free_path_along_best_axis_1e-16_ohm_m2": 16.5, "resistivity_times_mean_free_path_along_worst_axis_1e-16_ohm_m2": 32.2, "spin_polarisation_of_current_percent": -11}, "structure": {"cell": {"a": 5.411, "c": 5.356}, "sites": [["Sr", "1a", 0, 0, 0], ["Ca", "2e", 0, 0.5, 0.5], ["Rh", "1d", 0.5, 0.5, 0.5], ["In", "1c", 0.5, 0.5, 0]], "relaxed_in": "r²SCAN", "starting_structure": "a calculated one from the Alexandria database"}, "ground_state": {"method": "r²SCAN", "program": "dft", "energy_above_hull_meV_per_atom": 91, "magnetic_order": "ferromagnetic"}, "notes_on_the_results": {"notes": ["The plasma frequency is 2.95 eV in the ab plane and 4.07 along c, with a root mean square of 3.36.", "The resistivity times λ is 32.2 × 10⁻¹⁶ Ω m² in the ab plane and 16.5 along c, with a harmonic mean of 24.5.", "The mean plasma frequency is 2.25 eV for the majority spin and 2.50 eV for the minority spin, which add in squares. In these sums the two spins have 0.28 and 0.20 states per eV and atom, with root-mean-square velocities of 4.67 and 6.07 × 10⁵ m/s. With one relaxation time, the current's spin polarisation is 11%, in favour of the minority spin."]}, "run_times": {"this_property": ["r²SCAN single point with band energies (5 atoms, 588 k-points, bands at 58 k-points, spin-polarised): 30 s on 4 vCPUs (AMD EPYC).", "r²SCAN single point with band energies, 6 runs (5 atoms, 588 k-points, spin-polarised): from 11 s (bands at 135 k-points) to 19 s (bands at 320 k-points) on 16 vCPUs (AMD EPYC), summing to 90 s.", "BoltzTraP2, band interpolation and Boltzmann transport, 4 runs (5 atoms, 10 bands): from 5 s (58 irreducible k-points) to 9 s (810 irreducible k-points) on 4 vCPUs (Intel Xeon), summing to 26 s.", "Together these used 28 vCPU-minutes."]}}